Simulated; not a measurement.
{"formula": "CrRuIr2", "space_group": "P4/mmm", "property": "optical response and colour of a metal", "method": {"name": "r²SCAN", "program": "dft", "known_error": "In our tests on 21 metals, its reflectance near 633 nm missed the measured one by 4 percentage points in the median, but by 19 to 28 in copper, TiN and AuAl₂, and in an earlier test by 38 in VN."}, "notes": ["The spectrum is that of independent particles, without local fields or spin–orbit coupling. The free electrons' damping isn't calculated, but taken as 0.1 eV. The transitions between bands are smeared by 0.1 eV, and their lifetimes, which would smooth peaks and dips, are left out.", "A reflectance is a flat surface's at normal incidence, and the colour is that of its mirror reflection in daylight. They and ε are means over polarisations. The film is free-standing and has that mean ε, and the sunlight is AM1.5G. The sphere is far smaller than the wavelength, and a value for a range is a mean over photon energy. The dip is the lowest clear local minimum from 390 to 750 nm, and its place is only rough.", "These are the figures of the magnetic order that is given, and can change much with that order. The plasma energy and colour can be far off if the moments are false.", "The lowest plasmon is taken as the first energy at which ε₁ rises through zero with an ε₂ under 2, or under 5 if that zero is sharp.", "The remaining notes are on the crystal's structure and ground state.", "r²SCAN puts the magnetic metals Cr, Fe and Co too low in energy beside many of their compounds, so one that has been made can seem unstable, most of all where that element is among its competing phases.", "The magnetic orders were compared without spin–orbit coupling, which is strong on Ru, and can change which is lowest.", "r²SCAN can give a metal moments that are too large, or that the real one lacks, and can choose the wrong order."], "values": {"unscreened_plasma_energy_of_free_electrons_eV": 7.08, "least_unscreened_plasma_energy_over_polarisations_eV": 6.99, "polarisation_of_plasmon_and_onset": "none, as they are those of the mean ε", "lowest_plasmon_eV": null, "interband_onset_eV": null, "reflectance_percent": {"450 nm": 68, "550 nm": 66, "633 nm": 63, "650 nm": 61}, "permittivity_at_633_nm": {"ε1": 7.5, "ε2": 42}, "dip_in_reflectance": {"wavelength_nm": 670, "reflectance_percent": 61}, "interband_ε2": {"0.5 eV": 72, "0.75 eV": 48, "1 eV": 43, "1.25 eV": 50, "1.5 eV": 37, "2 eV": 43, "3 eV": 32, "5 eV": 6.7}, "colour_CIELAB": {"L*": 85, "a*": -1, "b*": -2, "C*": 2}, "sunlight_absorbed_by_an_opaque_piece_percent": 31, "daylight_through_a_10_nm_film_percent": 8, "width_of_hyperbolic_range_eV": 0.0, "absorption_of_a_small_sphere_in_water_um2_per_um3": {"400 to 700 nm": 6.7, "700 to 1350 nm": 3.3}, "mean_interband_ε2_from_800_to_2500_nm": 48}, "structure": {"cell": {"a": 3.805, "c": 3.783}, "sites": [["Cr", "1a", 0, 0, 0], ["Ru", "1c", 0.5, 0.5, 0], ["Ir", "2e", 0, 0.5, 0.5]], "relaxed_in": "r²SCAN", "starting_structure": "a calculated one from the Alexandria database"}, "ground_state": {"method": "r²SCAN", "program": "dft", "energy_above_hull_meV_per_atom": 21, "magnetic_order": "ferrimagnetic"}, "notes_on_the_results": {"notes": ["The free electrons' plasma energy is 7.08 eV (7.1 across c and 7.0 along c). The mean ε₁ first rises through zero at 1.69 eV, but with an ε₂ of 36 that is too damped to count as a plasmon. The mean ε has no plasmon up to 24 eV.", "Up to 8 eV, the mean ε₂ of the transitions between bands has a local peak of 45 at 2.1 eV. It is already over 1 at 0.3 eV, the lowest energy that is looked at, so no onset is given.", "At 633 nm, depending on the polarisation, it reflects 61% across c and 65% along c, a contrast of 4 points.", "The absorption of a small sphere of it in water has no strong, clear peak between 0.5 and 5 eV, but rises to 46 μm² per μm³ by 5 eV. The sphere's plasmon needs ε₁ near −3.5 and a small ε₂.", "From 2.04 eV to 2.16 eV, ε₁ is negative for one polarisation and positive for another, and that is the widest of several such stretches. But to count as hyperbolic it has to be larger in size than ε₂ in both, and no such range is 0.05 eV wide. Within that stretch it comes nearest at 2.10 eV, where ε is 3.5 + 45i across c and −3.9 + 46i along c."]}, "run_times": {"this_property": ["r²SCAN single point with independent-particle optics (4 atoms, 3,920 k-points, 1,960-point k-mesh for the optics, 74 bands, k·p interpolation between the k-points, spin-polarised): 2.5 min on 4 vCPUs (Intel Xeon)."]}}